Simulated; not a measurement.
{"formula": "C12H14B2F8N2", "space_group": "P2_1/c", "property": "effective masses", "method": {"name": "r²SCAN+rVV10 without spin–orbit coupling or phonons, as the bare bands' conductivity masses, averaged over each edge's carriers at 300 K", "program": "The DFT code and BoltzTraP2 26.3.1"}, "notes": ["A carrier's mass is the harmonic mean over directions.", "The distance to the next band is the least at one k-point, among the states within 0.1 eV of the edge.", "Values are capped at 50 mₑ. A heavier mass is only rough, and the interpolation's noise can make it far too light.", "Coordinates of k are in the reciprocal axes of the conventional cell.", "The remaining notes are on the crystal's structure and ground state.", "In a crystal of molecules, the gap in r²SCAN+rVV10 was typically 35 to 45% narrower than by G₀W₀ in our tests."], "caution": "The crystal's structure or ground state is in some doubt; see the notes after the results.", "values": {"electron_mass_mₑ": 17, "electron_masses_by_direction_mₑ": {"along a": 8.8, "along b": 15, "normal to the ab plane": "over 50"}, "electron_density_of_states_mass_mₑ": 16, "effective_density_of_conduction_states_at_300_K_per_cm3": 1.7e+21, "conduction_bottom_at": "zone-boundary point k = (0.5, 0, 0)", "distance_to_the_next_conduction_band_eV": 0.0, "hole_mass_mₑ": 4.7, "hole_masses_by_direction_mₑ": {"along a": 2.1, "along b": 7.4, "normal to the ab plane": "over 50"}, "hole_density_of_states_mass_mₑ": 5.3, "effective_density_of_valence_states_at_300_K_per_cm3": 3e+20, "valence_top_at": "zone-boundary point k = (0.5, 0, 0)", "distance_to_the_next_valence_band_eV": 0.0}, "structure": {"cell": {"a": 5.371, "b": 8.797, "c": 14.545, "beta": 103.29}, "sites": [["C", "4e", 0.0641, 0.2224, 0.0064], ["C", "4e", 0.1487, 0.5979, 0.1136], ["C", "4e", 0.2006, 0.2401, 0.8653], ["C", "4e", 0.2406, 0.1103, 0.0393], ["C", "4e", 0.3791, 0.1279, 0.8949], ["C", "4e", 0.4044, 0.0601, 0.9836], ["H", "4e", 0.0664, 0.7361, 0.9527], ["H", "4e", 0.0599, 0.5043, 0.1427], ["H", "4e", 0.1736, 0.2953, 0.7973], ["H", "4e", 0.2308, 0.5609, 0.0558], ["H", "4e", 0.2974, 0.6461, 0.1699], ["H", "4e", 0.246, 0.0657, 0.109], ["H", "4e", 0.4935, 0.0939, 0.8463], ["B", "4e", 0.3473, 0.6577, 0.8223], ["N", "4e", 0.0459, 0.2853, 0.9209], ["F", "4e", 0.2091, 0.7923, 0.8246], ["F", "4e", 0.2141, 0.5629, 0.7494], ["F", "4e", 0.3765, 0.5832, 0.9095], ["F", "4e", 0.4132, 0.1913, 0.6952]], "relaxed_in": "r²SCAN+rVV10", "starting_structure": "a measured one from the Crystallography Open Database"}, "ground_state": {"method": "r²SCAN+rVV10", "program": "dft", "energy_above_hull_meV_per_atom": 156, "magnetic_order": "none"}, "notes_on_the_results": {"notes": ["Electrons, whose edge lies at the zone-boundary point k = (0.5, 0, 0): 8.76 mₑ along a, 15.3 along b and over 1500 normal to the ab plane, with a harmonic mean of 16.7. Their density-of-states mass, with all bands and valleys, is 16.4 mₑ. At the edge's own wavevector, the next band lies 0.01 eV higher. Among the states within 0.1 eV of the edge, that vertical distance falls to zero.", "Holes, whose edge lies at the zone-boundary point k = (0.5, 0, 0): 2.07 mₑ along a, 7.44 along b and 58 normal to the ab plane, with a harmonic mean of 4.73. Their density-of-states mass, with all bands and valleys, is 5.27 mₑ. At the edge's own wavevector, the next band lies 0.03 eV lower. Among the states within 0.1 eV of the edge, that vertical distance falls to zero.", "The remaining notes are on the crystal's structure and ground state.", "The crystal's relaxation moved far from the starting structure.", "Its volume ends 9% smaller than in the measured structure from which it began. The calculation leaves out thermal and zero-point expansion."], "on_the_method": {"known_error": "We have no test on crystals of molecules or on bands as narrow as its electrons' and holes', whose masses depend strongly on the functional, and whose real carriers often hop as small polarons."}}, "run_times": {"this_property": ["r²SCAN+rVV10 single point with band energies, 5 runs (76 atoms, 16 k-points): from 16 s (bands at 5 k-points) to 2.3 min (bands at 320 k-points) on 16 vCPUs (Intel Xeon), summing to 5.2 min.", "BoltzTraP2, band interpolation and Boltzmann transport (76 atoms, 8 bands, 205 irreducible k-points): 4 s on 4 vCPUs (Intel Xeon).", "Together these used 84 vCPU-minutes."]}}